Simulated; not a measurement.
{"formula": "LiCaYBr6", "space_group": "P-31c", "property": "point defect", "of": {"defect": "Ca on Y's site"}, "method": {"name": "HSE06 supercell at one k-point, with the atoms held where r²SCAN+rVV10 left them after a search in PBEsol, and corrected for its size", "program": "VASP 6.6.1, with our DFT code for the band gap and the permittivities, and pydefect 0.10.1 for the correction", "known_error": "This sort of defect wasn't checked systematically, but donors' levels deeper than 0.1 eV were 0.3 eV from measured ones on average, and anion vacancies' 0.5 eV; it binds localised holes less deeply than our study in r²SCAN, by up to 2 eV in the widest gaps."}, "notes": ["Charges from +3 to −1 were calculated, in a supercell of 54 atoms whose images lie 12.0 Å apart. There, at one mean-value k-point, away from Γ, VASP relaxed 20 defect structures with PBEsol, and then, with r²SCAN+rVV10, the best at each charge that the defect held. A relaxation stops, often at its first step in the second functional, once it is predicted to gain under 4 meV more in the first or 8 meV in the second, and that gain is counted. One that runs out of steps may have up to 50 meV left. The size correction (after Kumagai and Oba) uses a static permittivity of 8.3 to 8.7 by axis.", "This Ca has no valence electron left to give once the defect's charge is −1, so at +1 the further holes are on the host's atoms. Only the nearest neighbours are listed, so longer bonds may be left out.", "The remaining notes are on the crystal's structure and ground state.", "The gap of a halide in r²SCAN+rVV10 is typically 25 to 35% too narrow, by our tests."], "caution": "Some of these results are doubtful; see the notes after them.", "values": {"host_band_gap_eV": 5.22, "stable_charges": [1, 0, -1], "further_charges_may_be_stable": true, "transition_levels": [{"charges": "+1/0", "above_valence_band_eV": 0.53, "below_conduction_band_eV": 4.69}, {"charges": "0/-1", "above_valence_band_eV": 0.62, "below_conduction_band_eV": 4.6}]}, "structure": {"cell": {"a": 6.932, "c": 12.756}, "sites": [["Li", "2c", "1/3", "2/3", 0.25], ["Ca", "2b", 0, 0, 0], ["Y", "2d", "2/3", "1/3", 0.25], ["Br", "12i", 0.0074, 0.3499, 0.127]], "relaxed_in": "r²SCAN+rVV10", "starting_structure": "a calculated one from the Alexandria database"}, "ground_state": {"method": "r²SCAN+rVV10", "program": "our DFT code", "energy_above_hull_meV_per_atom": 9, "magnetic_order": "none"}, "notes_on_the_results": {"notes": ["VASP then ran HSE06 on three of the defect's structures and on the perfect cell, with the atoms held. Those are the states that were stable in r²SCAN or might become so, and the hybrid hasn't tested any other charge. The valence-band top is the perfect cell's highest level, moved by r²SCAN's step from its k-point to the true top, and the gap of 5.2 eV is HSE06's by our DFT code.", "As the Fermi level rises through the gap, the defect's charge goes from +1 to 0, then −1. (+1/0) lies 0.53 eV above the valence-band top and 4.69 eV below the conduction-band bottom. (0/−1) lies 0.62 eV above the valence-band top and 4.60 eV below the conduction-band bottom.", "Counting from the valence-band top, the study from r²SCAN+rVV10's energies, in the same gap, has (0/−1) at 1.35 eV. That study's energy at a charge of 0 isn't plain r²SCAN's, whose self-interaction tends to spread a carrier. The trapped hole's energy is taken from its orbital, as calculated in the same structure without that carrier.", "At a charge of −1, it has 6 Br at 2.86 Å, where Y had 6 Br at 2.79 Å. At a charge of 0, with one unpaired electron and 95% of the atoms' spin on two Br, it has 6 Br at 2.77 to 2.94 Å, where Y had 6 Br at 2.79 Å, and lies 0.3 Å off the site. At a charge of +1, it has 5 Br at 2.73 to 2.96 Å, where Y had 6 Br at 2.79 Å (of which 1 Br is now 3.83 Å away), and lies 0.4 Å off the site, and one Br atom has moved 3.4 Å off its site, and two Br have formed a bond of 2.49 Å.", "With self-interaction taken out, the study in r²SCAN traps a hole 1.35 eV from the valence-band top, at a charge of 0. Methods can differ by half an eV or more on such a carrier, even on one structure.", "No starting structure put a second hole into the first one's distortion, so a state with two may lie lower than any here, which would deepen its level or add one.", "The charge 0 is stable by only 0.04 eV, which is within this method's error, so it may not be stable at all. In the study in r²SCAN, the last hole at a charge of +1 is bound hardly more deeply, if at all, than one that traps itself in the perfect crystal, which gains 0.63 eV with its self-interaction avoided. So it may belong or pass to the host, and that charge may not be stable. HSE06 often makes so wide a gap too narrow, by a few tenths of an eV or, in the widest, by over 2 eV, so levels may lie further from one edge or both than is given, and one just inside the true gap may be missed."]}, "run_times": {"this_property": ["Our DFT code, r²SCAN single point, 2 runs (18 atoms): 13 s (32 k-points) and 17 s (75 k-points) on 4 vCPUs (Intel Xeon).", "Our DFT code, r²SCAN single point with band energies (18 atoms, 32 k-points, bands at 25 k-points): 7 s on 16 vCPUs (Intel Xeon).", "Our DFT code, r²SCAN single point with band energies, 2 runs (18 atoms): 18 s (48 k-points, bands at 4 k-points) and 19 s (32 k-points, bands at 9 k-points) on 4 vCPUs (Intel Xeon).", "Our DFT code, HSE06 single point (18 atoms, 12 k-points): 29 s on 16 vCPUs (Intel Xeon).", "Our DFT code, r²SCAN DFPT Γ-point phonons, permittivity and Born charges with their ground state (18 atoms, 32 k-points, further k-points of its own for the field's response): 39 s on 16 vCPUs (Intel Xeon).", "pydefect, finite-size charge corrections, 28 runs: 2 to 4 s each on 4 vCPUs, summing to 71 s.", "Its runs, timed or not, include those on the perfect crystal, and the semilocal search for the defect's structures."]}}